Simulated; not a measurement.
{"formula": "C4H15N5O5S", "space_group": "P-1", "property": "spin–orbit splittings at the band edges", "method": {"name": "r²SCAN with spin–orbit coupling", "program": "dft", "known_error": "In our tests on 11 semiconductors with no atom heavier than tellurium, r²SCAN's split-off energies were typically 5% under the measured ones (in Carrier and Wei, arXiv:cond-mat/0403409), while its gaps are usually too narrow, and its spin splittings have had only one test against measurement (Sakano et al., arXiv:1205.3005)."}, "notes": ["The bands, and so the gap, were made self-consistent with spin–orbit coupling, with no atom moved.", "The crystal has an inversion, which with time reversal keeps every level twofold, so no band's spins are split.", "Coordinates of k are in the reciprocal axes of the conventional cell.", "The remaining notes are on the crystal's structure and ground state.", "In a crystal of molecules, the gap in r²SCAN+rVV10 was typically 35 to 45% narrower than by G₀W₀ in our tests."], "structure": {"cell": {"a": 7.001, "b": 8.855, "c": 9.027, "alpha": 102.04, "beta": 93.88, "gamma": 112.05}, "sites": [["C", "2i", 0.0335, 0.2627, 0.2845], ["C", "2i", 0.1001, 0.5445, 0.7906], ["C", "2i", 0.1543, 0.042, 0.3086], ["C", "2i", 0.2129, 0.8337, 0.9538], ["H", "2i", 0.0557, 0.1577, 0.632], ["H", "2i", 0.0252, 0.5341, 0.1584], ["H", "2i", 0.0797, 0.4846, 0.669], ["H", "2i", 0.1533, 0.9819, 0.7251], ["H", "2i", 0.1908, 0.9501, 0.9629], ["H", "2i", 0.2268, 0.5107, 0.3871], ["H", "2i", 0.2002, 0.8485, 0.3737], ["H", "2i", 0.1562, 0.7798, 0.0486], ["H", "2i", 0.2506, 0.5585, 0.8463], ["H", "2i", 0.257, 0.3573, 0.4723], ["H", "2i", 0.3785, 0.8588, 0.9609], ["H", "2i", 0.3698, 0.2064, 0.2175], ["H", "2i", 0.4185, 0.3078, 0.9859], ["H", "2i", 0.3562, 0.4206, 0.1077], ["H", "2i", 0.4538, 0.0747, 0.3055], ["O", "2i", 0.3202, 0.2882, 0.634], ["O", "2i", 0.3356, 0.3025, 0.0693], ["O", "2i", 0.3501, 0.733, 0.4051], ["O", "2i", 0.4038, 0.0724, 0.7142], ["O", "2i", 0.409, 0.6355, 0.1486], ["N", "2i", 0.002, 0.0981, 0.2779], ["N", "2i", 0.0983, 0.7116, 0.8097], ["N", "2i", 0.0974, 0.9036, 0.3574], ["N", "2i", 0.1802, 0.3865, 0.3891], ["N", "2i", 0.3456, 0.1223, 0.2848], ["S", "2i", 0.4908, 0.2482, 0.6978]], "relaxed_in": "r²SCAN+rVV10", "starting_structure": "a measured one from the Crystallography Open Database"}, "values": {"r²SCAN_gap_without_the_coupling_eV": 4.68, "r²SCAN_gap_with_the_coupling_eV": 4.68, "valence_top_at": "zone-boundary point k = (0.5, 0, 0)", "conduction_bottom_at": "zone-boundary point k = (0.5, 0, −0.5)", "valence_spin_splitting_meV": 0, "valence_spin_splitting_coefficient_α_eV_Å": 0, "conduction_spin_splitting_meV": 0, "conduction_spin_splitting_coefficient_α_eV_Å": 0}, "ground_state": {"method": "r²SCAN+rVV10", "program": "dft", "energy_above_hull_meV_per_atom": 95, "magnetic_order": "none"}, "notes_on_the_results": {"notes": ["Without the coupling, neither edge is a threefold level that lies clear of the other bands, so no split-off energy is given.", "The remaining notes are on the crystal's structure and ground state.", "Its volume ends 7% smaller than in the measured structure from which it began. The calculation leaves out thermal and zero-point expansion."]}, "run_times": {"this_property": ["r²SCAN single point, 2 runs (60 atoms): 8 s (24 k-points) and 22 s (80 k-points) on 16 vCPUs (AMD EPYC).", "r²SCAN single point with band energies, 3 runs (60 atoms, 24 k-points): from 9 s (bands at 15 k-points) to 26 s (bands at 108 k-points) on 16 vCPUs (AMD EPYC), summing to 48 s.", "r²SCAN+SOC single point with band energies (60 atoms, 24 k-points, with a search for the band edges over many further k-points): 24 s on 16 vCPUs (AMD EPYC).", "Together these used 27 vCPU-minutes."]}}